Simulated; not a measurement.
{"material": "amorphous SiO₂/largely crystalline HfO₂ with an oxide layer of 75% Sr and 25% Ta", "family": "dipole layers between amorphous silica and largely crystalline hafnia", "design": {"dopant": "Sr", "codopant": "Ta", "share": 25}, "added_cations_1e14_per_cm2": {"Sr": 5.44, "Ta": 1.81}, "method": "Learned potentials made this structure. NEP89 quenched the two films, and PET-MAD relaxed them, and then, with every mass set to 25 u, melted the middle of the stack at 5000 K, held it at 3200 K for 4.5 ps, cooled it to 1400 K in 9 ps and then to 100 K, and relaxed it. r²SCAN at 500 eV (PAW, Γ point, dipole correction) then relaxed it for up to 12 steps, towards 0.12 eV/Å. Atoms tagged 0 stayed where the potentials put them, and those tagged 2 moved as one body. The undoped stacks' and crystalline oxides' values were calculated beforehand in the DFT code, with the same PAW files. A threshold shift is the vacuum step of a blank, which is the same stack with a layer of HfO₂, less this stack's.", "check_against_measurements": "This method missed its check: for six elements, differences between mean shifts were 0.32 V off, where 0.25 was allowed and predicting no change gives 0.44. That supports a large change's direction, and not its size. The other quantities are unchecked. Measured with Sr alone, in other stacks: the most negative of five caps of unknown dose (Kirsch et al., Applied Physics Letters, 2008), whose shifts were 0.25 to 0.6 V in size (Sivasubramani et al., VLSI Symposium 2007).", "limits": "There is no silicon channel, gate metal or fixed charge, and the layer was put at the interface by hand. The potentials have no explicit long-range electrostatics. PET-MAD's energies favour large dipoles more than r²SCAN's do, so it probably exaggerates differences between layers. The slab's free faces can set its gap. The melt's height is fixed by an assumed volume for each oxide, which the added thickness mostly repeats.", "note": "This is one small glass. Its step scatters from glass to glass by 0.6 to 1.2 V, depending on the layer, so only the mean of many is a prediction. A state's shares are as the DFT code divides it among the atoms, and another division would give other shares.", "zero_of_the_shifts": "The blank only adds HfO₂ to HfO₂, which should shift nothing, yet its vacuum step lies 0.26 ± 0.05 V from that of the stack with no layer, for an unknown cause. So the zero of these shifts is unsure by about that much, and those from the blank were mostly more negative than the measured ones.", "threshold_shift_of_all_cells_V": {"mean": -0.908, "standard_error": 0.078, "cells": 128, "mean_from_the_stack_with_no_layer": -0.643}, "r2SCAN": {"vacuum_step_hafnia_less_silica_eV": -0.391, "slab_gap_eV": 3.478, "highest_filled_state_shares": {"O": 0.95, "Si": 0.0, "Hf": 0.05, "Sr": 0.0, "Ta": 0.0}, "lowest_empty_state_shares": {"O": 0.34, "Si": 0.01, "Hf": 0.17, "Sr": 0.0, "Ta": 0.48}, "threshold_shift_V": -0.625, "largest_force_left_eV_per_angstrom": 0.05, "dopants": {"Sr": {"effective_coordination_number": 5.04, "oxygen_bond_angstrom": 2.516, "share_of_its_oxygens_on_Si": 0.48, "share_of_its_oxygens_on_Hf": 0.6}, "Ta": {"effective_coordination_number": 5.8, "oxygen_bond_angstrom": 1.987, "share_of_its_oxygens_on_Si": 0.17, "share_of_its_oxygens_on_Hf": 0.83}}, "Si_O_Si_bridges": 42, "oxygens_on_one_Si": 12, "O_O_bonds": 0}, "structure_from_the_learned_potentials": {"cell_angstrom": [10.5, 10.5, 29.0], "elements": "O Si O O O Si Si Si Si O O Si O O O O Si O O O O O O Si O Si O O O O O Si O O O O Si O O Si O O Si O Si Si O O O Si Si Si Si O Si Si O Si O O O Si Si O O O O O O O O O O Hf O O O Hf Hf Hf O O O Hf O O O O Hf Hf Hf Hf O Hf Hf O O O O O Hf Hf O O O Hf Hf Hf O O O O O O O Hf O O O O O O O Hf O O Hf Hf Hf O O Hf O O O O Hf O O O O O O Hf Sr O O O Sr O Sr O Sr Sr O O O O Ta Ta Sr O O", "tags": "1001110111111100000110001101011101111010101110000101000111010000011100012222111221212111111121221122212122212222111211122112121221112211221122121111111111111111111", "positions_angstrom": [[5.586, 2.01, 12.368], [4.524, 10.298, 5.702], [1.972, 4.996, 6.248], [3.268, 10.417, 9.724], [2.381, 4.942, 10.632], [6.268, 0.74, 13.039], [3.104, 3.962, 6.819], [8.516, 8.952, 17.413], [4.041, 8.93, 13.249], [1.202, 8.708, 9.966], [8.762, 2.132, 16.408], [9.609, 7.223, 12.049], [7.177, 0.007, 11.954], [7.348, 5.042, 10.56], [4.598, 0.019, 7.34], [3.506, 0.895, 5.039], [0.924, 6.164, 6.714], [7.426, 4.479, 6.096], [9.435, 8.549, 8.412], [3.906, 3.841, 13.213], [3.111, 8.937, 11.882], [1.912, 10.171, 6.644], [0.801, 6.593, 8.283], [9.848, 1.529, 6.047], [0.36, 7.257, 13.034], [8.348, 0.88, 15.438], [3.828, 8.836, 5.478], [9.088, 8.805, 11.996], [4.62, 3.964, 6.152], [5.087, 10.172, 13.455], [4.676, 6.397, 9.972], [0.109, 7.704, 9.252], [3.237, 8.404, 7.997], [9.064, 3.644, 12.048], [1.543, 10.285, 16.87], [4.753, 3.902, 10.714], [2.167, 9.789, 10.758], [7.57, 10.186, 7.296], [9.811, 0.596, 14.77], [2.565, 8.672, 6.522], [8.433, 6.217, 12.649], [9.697, 3.078, 6.453], [7.926, 4.715, 12.035], [4.709, 7.471, 13.537], [5.944, 7.43, 9.683], [2.15, 1.126, 5.922], [9.974, 0.565, 7.36], [9.91, 5.659, 6.33], [6.497, 2.114, 6.683], [3.773, 4.935, 9.844], [7.138, 0.727, 6.112], [7.901, 9.421, 11.026], [8.919, 4.444, 6.801], [8.658, 4.427, 8.42], [4.135, 9.626, 8.625], [7.281, 5.092, 8.988], [5.417, 8.877, 9.196], [5.177, 3.584, 12.269], [6.092, 4.233, 8.298], [1.331, 0.394, 11.528], [2.488, 2.455, 6.818], [8.942, 10.105, 8.178], [6.124, 3.7, 6.754], [1.508, 7.546, 6.04], [8.492, 1.073, 5.267], [6.932, 6.655, 8.637], [8.467, 10.328, 9.764], [9.922, 6.861, 10.48], [3.309, 4.565, 8.284], [6.03, 0.002, 5.166], [0.724, 1.404, 5.19], [6.964, 8.077, 10.829], [3.51, 2.788, 22.143], [5.26, 3.905, 22.424], [0.013, 5.315, 21.942], [5.253, 5.276, 23.893], [0.612, 6.934, 18.679], [8.756, 2.985, 18.374], [6.844, 5.39, 19.796], [7.013, 1.322, 23.534], [7.011, 0.065, 21.952], [8.398, 1.295, 19.409], [1.759, 0.026, 23.906], [1.726, 8.553, 18.186], [7.007, 8.039, 22.135], [3.03, 8.972, 14.508], [3.669, 9.637, 18.386], [0.144, 1.773, 18.258], [5.096, 8.033, 18.705], [3.65, 0.578, 19.768], [1.866, 3.039, 18.654], [0.62, 1.356, 16.214], [3.498, 5.316, 21.942], [5.157, 4.283, 17.048], [8.764, 3.904, 22.427], [8.757, 5.278, 23.894], [1.309, 3.848, 13.549], [5.226, 4.13, 20.33], [8.765, 0.026, 23.904], [5.26, 0.027, 23.907], [5.258, 9.157, 22.434], [3.762, 5.508, 19.859], [3.507, 0.064, 21.95], [4.347, 2.914, 15.781], [0.012, 2.789, 22.145], [3.504, 6.567, 23.528], [1.761, 3.906, 22.431], [10.465, 0.251, 19.795], [0.012, 0.066, 21.946], [0.006, 8.04, 22.138], [5.264, 2.469, 23.954], [1.753, 7.719, 23.957], [2.099, 1.483, 14.77], [5.349, 9.395, 20.326], [5.66, 1.24, 19.616], [3.512, 1.319, 23.534], [5.303, 5.634, 15.648], [3.224, 7.277, 19.018], [8.659, 7.586, 16.591], [1.763, 2.468, 23.961], [5.258, 7.716, 23.956], [8.467, 6.547, 19.664], [7.152, 9.113, 18.462], [7.005, 6.569, 23.523], [8.664, 4.007, 20.246], [7.003, 5.315, 21.938], [3.787, 7.121, 15.525], [8.758, 9.157, 22.43], [0.012, 1.318, 23.534], [1.774, 1.536, 20.131], [5.397, 6.789, 20.411], [10.191, 5.655, 19.826], [7.014, 2.79, 22.14], [8.754, 7.719, 23.955], [7.942, 10.08, 16.307], [10.284, 4.351, 18.257], [1.756, 9.157, 22.431], [3.506, 8.04, 22.144], [3.409, 4.462, 18.115], [1.48, 3.243, 16.487], [1.757, 5.277, 23.904], [8.762, 2.469, 23.961], [8.788, 9.6, 20.449], [0.006, 6.571, 23.528], [3.935, 0.344, 16.2], [2.104, 7.569, 16.49], [9.905, 9.484, 18.131], [7.127, 1.11, 14.374], [0.723, 2.92, 11.482], [6.498, 4.417, 12.814], [0.498, 5.816, 16.397], [7.006, 3.91, 17.988], [2.418, 5.99, 12.674], [7.005, 7.069, 14.853], [2.687, 5.368, 15.176], [5.556, 6.0, 18.235], [3.393, 1.821, 18.228], [5.061, 8.197, 16.596], [7.03, 10.487, 19.929], [2.664, 3.414, 14.772], [0.819, 9.644, 13.624], [1.819, 4.425, 20.213], [1.513, 9.444, 20.102]]}, "structure_after_r2SCAN": {"cell_angstrom": [10.5, 10.5, 29.0], "elements": "O Si O O O Si Si Si Si O O Si O O O O Si O O O O O O Si O Si O O O O O Si O O O O Si O O Si O O Si O Si Si O O O Si Si Si Si O Si Si O Si O O O Si Si O O O O O O O O O O Hf O O O Hf Hf Hf O O O Hf O O O O Hf Hf Hf Hf O Hf Hf O O O O O Hf Hf O O O Hf Hf Hf O O O O O O O Hf O O O O O O O Hf O O Hf Hf Hf O O Hf O O O O Hf O O O O O O Hf Sr O O O Sr O Sr O Sr Sr O O O O Ta Ta Sr O O", "tags": "1001110111111100000110001101011101111010101110000101000111010000011100012222111221212111111121221122212122212222111211122112121221112211221122121111111111111111111", "positions_angstrom": [[5.371, 2.126, 12.184], [4.524, 10.298, 5.702], [1.972, 4.996, 6.248], [3.238, 10.466, 9.658], [2.296, 5.136, 10.526], [6.073, 0.875, 12.862], [3.104, 3.962, 6.819], [8.135, 9.256, 17.289], [3.824, 9.114, 13.166], [1.156, 8.788, 9.872], [8.396, 2.388, 16.256], [9.514, 7.331, 12.083], [7.018, 0.094, 11.828], [7.296, 5.167, 10.535], [4.598, 0.019, 7.34], [3.506, 0.895, 5.039], [0.924, 6.164, 6.714], [7.426, 4.479, 6.096], [9.435, 8.549, 8.412], [3.757, 4.018, 13.151], [2.92, 9.047, 11.801], [1.912, 10.171, 6.644], [0.801, 6.593, 8.283], [9.848, 1.529, 6.047], [0.226, 7.421, 13.112], [8.041, 1.127, 15.287], [3.828, 8.836, 5.478], [8.994, 8.915, 11.991], [4.62, 3.964, 6.152], [4.919, 10.301, 13.292], [4.65, 6.494, 9.894], [0.098, 7.714, 9.251], [3.237, 8.404, 7.997], [8.933, 3.724, 12.03], [1.179, 10.579, 16.712], [4.668, 4.046, 10.67], [2.061, 9.911, 10.655], [7.57, 10.186, 7.296], [9.508, 0.836, 14.638], [2.565, 8.672, 6.522], [8.334, 6.312, 12.646], [9.697, 3.078, 6.453], [7.816, 4.814, 12.032], [4.425, 7.64, 13.479], [5.956, 7.462, 9.63], [2.15, 1.126, 5.922], [9.974, 0.565, 7.36], [9.91, 5.659, 6.33], [6.497, 2.114, 6.683], [3.713, 5.06, 9.807], [7.138, 0.727, 6.112], [7.827, 9.498, 10.987], [8.919, 4.444, 6.801], [8.658, 4.427, 8.42], [4.135, 9.626, 8.625], [7.27, 5.125, 8.965], [5.441, 8.928, 9.182], [5.026, 3.718, 12.229], [6.092, 4.233, 8.298], [1.205, 0.544, 11.354], [2.488, 2.455, 6.818], [8.942, 10.105, 8.178], [6.124, 3.7, 6.754], [1.508, 7.546, 6.04], [8.492, 1.073, 5.267], [6.922, 6.679, 8.56], [8.46, 10.374, 9.738], [9.932, 6.934, 10.533], [3.309, 4.565, 8.284], [6.03, 0.002, 5.166], [0.724, 1.404, 5.19], [6.978, 8.099, 10.773], [3.094, 3.175, 21.979], [4.844, 4.292, 22.26], [-0.403, 5.702, 21.779], [4.837, 5.663, 23.729], [0.215, 7.274, 18.514], [8.377, 3.326, 18.205], [6.454, 5.739, 19.647], [6.597, 1.709, 23.37], [6.595, 0.452, 21.788], [7.991, 1.656, 19.247], [1.343, 0.413, 23.742], [1.347, 8.878, 18.034], [6.591, 8.426, 21.971], [2.81, 9.267, 14.406], [3.292, 9.975, 18.229], [-0.244, 2.108, 18.098], [4.704, 8.378, 18.575], [3.241, 0.926, 19.604], [1.456, 3.391, 18.502], [0.266, 1.654, 16.082], [3.082, 5.703, 21.779], [4.772, 4.562, 16.965], [8.348, 4.291, 22.263], [8.341, 5.666, 23.73], [1.164, 4.098, 13.283], [4.821, 4.485, 20.168], [8.349, 0.413, 23.74], [4.844, 0.414, 23.743], [4.842, 9.544, 22.27], [3.353, 5.858, 19.698], [3.091, 0.451, 21.786], [4.016, 3.174, 15.685], [-0.404, 3.176, 21.981], [3.088, 6.954, 23.364], [1.345, 4.293, 22.267], [10.062, 0.604, 19.64], [-0.404, 0.453, 21.782], [-0.41, 8.427, 21.974], [4.848, 2.856, 23.79], [1.337, 8.106, 23.794], [1.767, 1.759, 14.642], [4.948, 9.765, 20.169], [5.253, 1.594, 19.407], [3.096, 1.706, 23.37], [4.958, 5.883, 15.557], [2.831, 7.628, 18.877], [8.3, 7.864, 16.509], [1.347, 2.856, 23.797], [4.842, 8.103, 23.792], [8.067, 6.899, 19.493], [6.768, 9.461, 18.309], [6.589, 6.956, 23.359], [8.266, 4.36, 20.071], [6.587, 5.702, 21.775], [3.454, 7.383, 15.446], [8.342, 9.544, 22.266], [-0.404, 1.705, 23.37], [1.37, 1.909, 19.983], [5.009, 7.153, 20.256], [9.788, 5.995, 19.648], [6.598, 3.177, 21.976], [8.338, 8.106, 23.791], [7.584, 10.324, 16.122], [9.899, 4.691, 18.071], [1.34, 9.544, 22.267], [3.09, 8.427, 21.98], [2.982, 4.802, 17.961], [1.099, 3.556, 16.297], [1.341, 5.664, 23.741], [8.346, 2.856, 23.797], [8.381, 9.972, 20.284], [-0.41, 6.958, 23.364], [3.598, 0.647, 16.08], [1.755, 7.874, 16.347], [9.512, 9.834, 17.978], [6.874, 1.349, 14.182], [0.589, 3.098, 11.282], [6.371, 4.514, 12.772], [0.134, 6.149, 16.193], [6.647, 4.256, 17.815], [2.287, 6.212, 12.544], [6.677, 7.31, 14.82], [2.367, 5.631, 15.038], [5.105, 6.304, 18.117], [2.974, 2.156, 18.062], [4.747, 8.476, 16.476], [6.626, 10.847, 19.77], [2.367, 3.678, 14.649], [0.603, 9.917, 13.542], [1.397, 4.793, 20.054], [1.124, 9.814, 19.93]]}, "run_times": ["melt and quench of 2 cells with the learned potential PET-MAD, 64 runs (163 atoms): 2,571 to 5,003 s each on 4 vCPUs (AMD EPYC, Intel Xeon).", "r²SCAN relaxation, 128 runs (163 atoms): 130 to 856 s each on 16 vCPUs (AMD EPYC, Intel Xeon).", "HSE06 single point, 4 runs (163 atoms): 419 to 709 s each on 16 vCPUs (AMD EPYC, Intel Xeon)."]}